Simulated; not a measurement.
{"formula": "C12H12N2O3S", "space_group": "P-1", "property": "effective masses", "method": {"name": "r²SCAN+rVV10 without spin–orbit coupling or phonons, as the bare bands' conductivity masses, averaged over each edge's carriers at 300 K", "program": "The DFT code and BoltzTraP2 26.3.1"}, "notes": ["A carrier's mass is the harmonic mean over directions.", "The distance to the next band is the least at one k-point, among the states within 0.1 eV of the edge.", "A density-of-states mass gives the effective density of states at 300 K, and can lie under the conductivity mass where a band isn't parabolic.", "Values are capped at 50 mₑ. A heavier mass is only rough, and the interpolation's noise can make it far too light.", "Coordinates of k are in the reciprocal axes of the conventional cell."], "caution": "Some of these results are doubtful; see the notes after them.", "values": {"electron_mass_mₑ": 19, "electron_masses_by_direction_mₑ": {"along [110]": 7.7, "at 3° from [1−10]": "over 50", "at 2° from the normal to the ab plane": "over 50"}, "electron_density_of_states_mass_mₑ": 14, "effective_density_of_conduction_states_at_300_K_per_cm3": 1.3e+21, "conduction_bottom_at": "near k = (0.27, 0.33, 0)", "distance_to_the_next_conduction_band_eV": 0.0, "hole_mass_mₑ": 6.9, "hole_masses_by_direction_mₑ": {"at 4° from b": 3.1, "at 8° from [10−1]": 12, "at 17° from [111]": 30}, "hole_density_of_states_mass_mₑ": 5.6, "effective_density_of_valence_states_at_300_K_per_cm3": 3.4e+20, "valence_top_at": "zone-boundary point k = (0.5, 0, 0)", "distance_to_the_next_valence_band_eV": 0.25}, "structure": {"cell": {"a": 7.896, "b": 8.135, "c": 10.359, "alpha": 107.66, "beta": 97.01, "gamma": 111.16}, "sites": [["C", "2i", 0.0217, 0.25, 0.3525], ["C", "2i", 0.0632, 0.9199, 0.7803], ["C", "2i", 0.1105, 0.7962, 0.4448], ["C", "2i", 0.1183, 0.7439, 0.5611], ["C", "2i", 0.1537, 0.1853, 0.9488], ["C", "2i", 0.2433, 0.0889, 0.9917], ["C", "2i", 0.2444, 0.7992, 0.3694], ["C", "2i", 0.2664, 0.5397, 0.9419], ["C", "2i", 0.26, 0.6902, 0.5994], ["C", "2i", 0.3746, 0.1284, 0.1221], ["C", "2i", 0.3862, 0.7492, 0.4119], ["C", "2i", 0.395, 0.6929, 0.5256], ["H", "2i", -0.0018, 0.8328, 0.4106], ["H", "2i", 0.0704, 0.3773, 0.3266], ["H", "2i", 0.1426, 0.2447, 0.4113], ["H", "2i", 0.1748, 0.4716, 0.8357], ["H", "2i", 0.2363, 0.8376, 0.2784], ["H", "2i", 0.272, 0.681, 0.9909], ["H", "2i", 0.2641, 0.6454, 0.6877], ["H", "2i", 0.3076, 0.0367, 0.1763], ["H", "2i", 0.407, 0.5481, 0.9405], ["H", "2i", 0.4178, 0.276, 0.1908], ["H", "2i", 0.4994, 0.1073, 0.1029], ["H", "2i", 0.5057, 0.6523, 0.5548], ["O", "2i", 0.1849, 0.917, 0.8837], ["O", "2i", 0.364, 0.3174, 0.64], ["O", "2i", 0.4615, 0.167, 0.7499], ["N", "2i", 0.0388, 0.0746, 0.8131], ["N", "2i", 0.4702, 0.2447, 0.665], ["S", "2i", 0.1663, 0.4067, 0.0466]], "relaxed_in": "r²SCAN+rVV10", "starting_structure": "a measured one from the Crystallography Open Database"}, "ground_state": {"method": "r²SCAN+rVV10", "program": "dft", "energy_above_hull_meV_per_atom": 322, "magnetic_order": "none"}, "notes_on_the_results": {"notes": ["Electrons, whose edge lies at a point near k = (0.27, 0.33, 0): 7.70 mₑ along [110], 68 at 3° from [1−10] and 74 at 2° from the normal to the ab plane, with a harmonic mean of 19.0. Their density-of-states mass, with all bands and valleys, is 13.7 mₑ. At the edge's own wavevector, the next band lies 0.21 eV higher. Among the states within 0.1 eV of the edge, that vertical distance falls to zero.", "A check of the slopes at some points suggests that the interpolation makes the electrons about 10% too heavy.", "The remaining notes are on the crystal's structure and ground state.", "Its volume ends 8% smaller than in the measured structure from which it began. The calculation leaves out thermal and zero-point expansion.", "In our tests on crystals of molecules, so narrow a gap in r²SCAN+rVV10 was typically 25 to 40% narrower than HSE06's, which may itself be too narrow."], "on_the_method": {"known_error": "We have no test on crystals of molecules or on bands as narrow as its electrons' and holes', whose masses depend strongly on the functional, and whose real carriers often hop as small polarons."}}, "run_times": {"this_property": ["r²SCAN+rVV10 single point with band energies, 6 runs (60 atoms, 18 k-points): from 10 s (bands at 1 k-point) to 87 s (bands at 320 k-points) on 16 vCPUs (Intel Xeon), summing to 4.1 min.", "BoltzTraP2, band interpolation and Boltzmann transport (60 atoms, 4 bands, 379 irreducible k-points): 5 s on 4 vCPUs (AMD EPYC).", "Together these used 65 vCPU-minutes."]}}